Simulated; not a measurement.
{"material": "amorphous Al₄₇Hf₃₆La₁₇ oxide", "nominal_atomic_percent": {"Al": 17.54, "Hf": 13.43, "La": 6.34, "O": 62.69}, "how_its_cells_were_made": "The learned potential PET-MAD-S 1.6 cooled 6 melts of about 100 atoms (starting temperature 4100 to 4500 K) at 91 to 99 K/ps, with its pressure corrected to DFT's, to 45% of their starting temperature, and then to 300 K in a few ps. VASP, in r²SCAN+rVV10 without spin, then relaxed each glass's atoms and volume at 0 K. Springs kept the hot anions from pairing. So fast a quench leaves more disorder than a real glass has, and the composition may really crystallise or unmix.", "cell": "Number 5 of 6. One cell's values scatter about the glass's.", "atoms_in_the_cell": {"Al": 17, "Hf": 13, "La": 7, "O": 62}, "structure": {"method": "A learned potential's quench, last relaxed in r²SCAN+rVV10 by our DFT code.", "cubic_cell_side_angstrom": 10.734, "positions_angstrom": {"Al": [[9.82, 9.56, 1.84], [6.87, 6.79, 1.92], [5.37, 9.29, 8.54], [0.71, 8.65, 10.33], [2.38, 9.59, 8.5], [2.47, 9.95, 1.99], [9.52, 0.18, 10.08], [6.31, 3.84, 8.03], [3.05, 2.23, 3.21], [5.61, 9.31, 0.97], [5.68, 3.92, 2.75], [0.88, 10.11, 4.1], [7.02, 4.36, 0.38], [8.6, 4.77, 4.03], [9.61, 3.3, 9.7], [3.12, 4.38, 7.0], [2.25, 6.8, 1.25]], "Hf": [[0.87, 5.65, 9.31], [7.53, 1.15, 8.07], [10.29, 10.64, 6.59], [7.57, 1.37, 1.35], [1.34, 2.47, 5.56], [9.45, 7.66, 4.22], [1.56, 1.63, 8.86], [9.93, 5.89, 1.49], [7.72, 2.15, 4.91], [6.8, 9.67, 4.03], [9.23, 4.71, 7.06], [2.13, 5.37, 3.79], [4.05, 8.12, 3.76]], "La": [[6.37, 6.84, 6.04], [8.37, 7.48, 9.42], [10.7, 2.45, 1.82], [4.59, 1.09, 6.47], [4.42, 1.6, 10.49], [1.58, 7.5, 6.46], [4.44, 6.28, 9.25]], "O": [[3.39, 6.57, 2.55], [6.01, 4.57, 9.7], [3.82, 8.58, 8.09], [8.37, 3.14, 8.37], [0.58, 6.51, 4.52], [1.17, 5.64, 2.02], [0.03, 3.99, 8.34], [3.27, 0.48, 8.53], [10.62, 9.06, 5.16], [2.01, 4.43, 5.62], [1.52, 3.18, 3.46], [8.28, 6.34, 2.94], [6.59, 2.66, 6.54], [5.14, 9.95, 10.16], [6.32, 7.8, 8.32], [7.74, 0.68, 10.05], [6.94, 4.02, 4.01], [7.4, 5.32, 7.55], [1.42, 7.99, 8.85], [4.15, 9.23, 1.96], [7.84, 8.48, 5.36], [8.51, 0.82, 6.19], [0.35, 1.65, 7.15], [3.42, 6.68, 5.08], [10.12, 6.41, 7.87], [8.67, 9.43, 3.19], [6.51, 10.48, 1.94], [1.91, 8.52, 0.93], [9.71, 4.31, 2.75], [8.35, 3.13, 0.34], [0.29, 0.87, 4.76], [9.29, 10.39, 8.34], [10.23, 7.81, 2.29], [2.69, 2.68, 7.24], [6.56, 7.9, 0.57], [5.14, 9.09, 5.15], [2.94, 1.0, 1.95], [4.82, 4.73, 7.3], [6.07, 7.77, 3.22], [2.59, 5.97, 10.51], [1.25, 10.37, 9.76], [2.44, 9.36, 3.84], [2.42, 5.66, 7.95], [10.59, 4.4, 0.04], [6.25, 0.82, 4.54], [2.96, 1.52, 4.82], [6.19, 10.48, 7.56], [8.46, 1.89, 3.04], [1.46, 9.86, 6.98], [6.05, 5.26, 1.68], [9.76, 9.21, 10.72], [2.48, 2.71, 10.15], [8.71, 5.99, 5.36], [9.42, 0.5, 1.17], [9.31, 3.54, 5.35], [10.44, 1.74, 9.91], [5.76, 2.17, 8.7], [6.02, 2.76, 1.41], [8.16, 5.83, 0.33], [0.66, 10.32, 2.37], [4.05, 3.68, 3.26], [10.67, 6.95, 10.56]]}}, "density": {"method": "The volume that VASP's r²SCAN+rVV10 gave after the learned potential's quench.", "known_error": "It was 4% from the measured density (root mean square) in 45 oxide glasses and dense films.", "g_per_cm3": 6.37}, "thermal_conductivity": {"method": "Calculated by the harmonic theory of Allen and Feldman, in r²SCAN+rVV10 without spin, by our plane-wave PAW DFT code. That relaxed the cell's atoms again at its volume, to 0.003 eV/Å, and found its force constants by perturbation theory, at 500 eV and Γ. They were interpolated to 4×4×4 wavevectors, with the long-ranged forces of the Born charges. A mode's diffusivity sums its couplings to the others by the heat flux, and we gave that sum's delta function a Gaussian's standard deviation of 1.3 meV, which is four spacings of the lower half of the modes. The modes have Bose–Einstein statistics, and the structure is frozen at every temperature. Anharmonicity, the long free paths of sound waves, any electrons' heat and a film's interfaces are left out.", "known_error": "It usually reads low, and it failed its check on films. For about 55 bulk oxide glasses at room temperature, it gave a median 0.8 of the measured value, and 0.65 to 1.1 for eight in ten. About a quarter of those were measured as diffusivities, which we multiplied by our own heat capacities. For 19 oxide and nitride films the median was 0.8 too, but that range was 0.5 to 1.6, and it predicted the changes between one laboratory's films no better than assuming none. In–Zn and In–Ga–Zn oxides read 0.45 to 0.75, and no oxide of Hf or Zr could be checked. Other temperatures are nearly unchecked, and the cold values can be much lower still, as Si₃N₄'s was at 100 K.", "at_300_k_w_per_m_k": 0.825, "along_x_y_and_z_at_300_k_w_per_m_k": [0.837, 0.796, 0.841], "by_temperature_w_per_m_k": {"100 K": 0.351, "150 K": 0.517, "200 K": 0.65, "250 K": 0.751, "300 K": 0.825, "400 K": 0.919, "500 K": 0.973, "600 K": 1.01}}, "dielectric_response": {"method": "Perturbation theory in r²SCAN+rVV10 by our DFT code, on a shifted 2×2×2 mesh, with the ions' part from the harmonic modes at Γ. One soft mode can dominate that part in a cell.", "known_error": "These weren't themselves checked against measurements. In 356 oxide cells both constants were a median 2% above those of a method in VASP, whose static constant erred by about 25% against measured oxides. That one was 1.6 to 1.8 times too high for five of nine films with much La or Zr, and only 0.4 to 0.6 of the four highest measured constants, those of Nb₂O₅, SrTa₂O₆, LaLuO₃ and a bismuth borate.", "electronic_dielectric_constant": 3.68, "static_dielectric_constant": 15.4, "mean_born_charges_e": {"Al": 2.84, "Hf": 4.68, "La": 4.1, "O": -2.22}}, "run_times": ["r²SCAN+rVV10 relaxation, perturbation theory with a field and Allen–Feldman sums in our DFT code (99 atoms): 696 s on 16 vCPUs (AMD EPYC)."]}